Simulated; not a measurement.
{"formula": "BaAl2TeO6", "space_group": "C2/c", "property": "refractive index and optical absorption", "method": {"name": "r²SCAN by independent particles, moved to HSE06's gap, without excitons, local fields, phonons or spin–orbit coupling", "program": "dft", "known_error": "In our tests on 54 crystals with direct gaps over 1.2 eV, it missed the refractive index measured below the gap by 3% on average, while Abbe numbers were about a quarter too high, and absorption near the edge was often only half the measured."}, "notes": ["Local fields, which are strong in a molecule or a molecular ion, would lower the index most along its bonds, and can halve the birefringence. If p, d or f levels of Te form a band edge, spin–orbit coupling mixes them, which can brighten a weak or forbidden transition, though not one that parity forbids, and can shrink the spread between polarisations.", "Coordinates of k are in the reciprocal axes of the conventional cell.", "The remaining notes are on the crystal's structure and ground state.", "The gap in r²SCAN is typically 20 to 30% too narrow, by our tests."], "values": {"refractive_index_at_long_wavelengths": 1.81, "electronic_permittivity": 3.26, "refractive_index_at_589_nm": 1.84, "refractive_index_at_589_nm_by_polarisation": {"along b": 1.79, "at 21° from a": 1.82, "at 38° from c": 1.9}, "birefringence_at_long_wavelengths": 0.097, "birefringence_at_589_nm": 0.105, "abbe_number": 36, "onset_of_direct_absorption_at_1_per_μm_eV": 4.68, "onset_above_band_gap_eV": 0.02, "onset_of_direct_absorption_at_10_per_μm_eV": 4.95, "direct_absorption_at_589_nm_per_μm": 0, "efficiency_of_an_ideal_solar_cell_0.5_μm_thick_by_direct_absorption_percent": 0.0}, "structure": {"cell": {"a": 10.567, "b": 10.021, "c": 5.891, "beta": 106.76}, "sites": [["Ba", "4e", 0, 0.1487, 0.25], ["Al", "8f", 0.2286, 0.0913, 0.809], ["Te", "4e", 0, 0.6423, 0.25], ["O", "8f", 0.1098, 0.3489, 0.1002], ["O", "8f", 0.1168, 0.2276, 0.6886], ["O", "8f", 0.1898, 0.0115, 0.0504]], "relaxed_in": "r²SCAN", "starting_structure": "a calculated one from the Alexandria database"}, "ground_state": {"method": "r²SCAN", "program": "dft", "energy_above_hull_meV_per_atom": 96, "magnetic_order": "none"}, "notes_on_the_results": {"notes": ["Every transition is moved up by 0.91 eV, which makes the least direct gap 4.68 eV, as in HSE06. That is also its band gap, to within 0.02 eV.", "The transition across r²SCAN's least direct gap, at a point near k = (0.75, 0.17, 0), is weak: its Kane energy 2|p|²/m is 0.43 eV, as a mean over polarisations. The first transition at that point whose mean Kane energy is 1 eV or more lies 1.58 eV higher.", "Some polarisation reaches 1 per μm at 4.68 eV, and at 4.96 eV all of them do, a spread of 0.28 eV. The first polarisation lies at 8° from a and the last along b, 90° apart.", "Up to 12 eV, the mean ε₂, smoothed by 0.1 eV, has 5 peaks, of which the lowest in energy and the most prominent are 1.1 at 5.1 eV, 3.0 at 6.5 eV, 3.8 at 8.3 eV and 3.4 at 9.5 eV.", "The onsets share the error of HSE06's gap. In our tests on crystals other than halides to which it gave 4 to 6 eV, HSE06 missed 14 measured band gaps by 0.4 eV on average, nearly always too narrow, and 28 edges of absorption by as much, either way."]}, "run_times": {"this_property": ["HSE06 single point with band energies (20 atoms, 24 k-points, bands at 5 k-points): 21 s on 16 vCPUs (AMD EPYC).", "r²SCAN single point with independent-particle optics (20 atoms, 60 k-points, 30-point k-mesh for the optics, 141 bands, k·p interpolation between the k-points): 69 s on 4 vCPUs (AMD EPYC).", "r²SCAN single point with independent-particle optics (20 atoms, 60 k-points, 1 k-point for the optics, 46 empty bands): 28 s on 4 vCPUs (AMD EPYC).", "Together these used 12 vCPU-minutes."]}}